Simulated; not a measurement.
{"subject": "Segregation of F to the coincidence interface of Rh(111) with N-terminated WC-type TaN(0001)", "series": ["Guests at the coincidence interface of Rh(111) with N-terminated WC-type TaN(0001), in which the guest changes", "F at the interfaces of Rh (fcc), in which the other material or the faces that meet changes"], "method": "Plane-wave PAW r²SCAN, at a cutoff of 570 eV, with no spin–orbit coupling, zero-point energy or entropy. The periodic cell has 187 sites and one guest for every 1.00 nm² of the interface, 10.7 Å from its images. Its size is fixed, and its second interface, whose atoms are held, is 12.8 Å away across the Rh. The learned potential PET-MAD proposed forms at the interface from 72 starts. r²SCAN relaxed 9 of those forms, mostly the likeliest to be lowest. The perfect crystal, in a cell of 108 sites, was searched likewise. The starts had the guest both on sites and in holes, and an atom that it replaces goes to the perfect crystal. A guest beside a vacancy wasn't tried, and a large one may lie lower there. Nor was it tried on the sites of the TaN or inside that, where it may lie lower. Relaxations ran to 0.015 eV/Å, looser than the program's default, on 4 k-points with a Gaussian smearing of 0.25 eV. Each energy is a single point on 25 k-points, at a smearing of 0.15 eV, with a search for lower electronic states, extrapolated to no smearing. In those the program solves a few k-points and interpolates to the rest, which isn't its default, and the search's trials take a coarser mesh. The other cells' meshes are about as dense. The other methods are such single points on r²SCAN's lowest structures, scaled to their own volume of Rh: PBEsol (510 eV, lengths × 0.9943) and RPBE (510 eV, lengths × 1.0142). Neighbours are an element's atoms up to 1.25 times as far as its nearest. A segregation energy is a form's energy less that of the guest's lowest form in the perfect crystal, so a negative one means that the interface binds it. Whether the guest would dissolve or precipitate isn't tested.", "known_errors": "In our tests on 6 cases at interfaces, twice the area moved the lowest segregation energy by 0.04 eV on average (8% of the mean size, and at most 0.11 eV), and the change in the work of separation by 0.07 eV on average (8% of the mean size, and at most 0.18 eV). Harder searches on other potentials found a form over 0.05 eV lower, in the bulk or at the interface, in none of 20 random cases, and on the faces in 4 of 20. None of those tests had a compound wire or SiO2. ", "lab_check": "Too few measurements could be compared to pass or fail our segregation energies at interfaces. Against the only one, a loosely measured enthalpy at Al's interface with Al₂O₃, r²SCAN bound the guest too weakly, by 57% of the measured size.", "clean_interface": {"method": "r²SCAN", "surface_cells_of_wire_and_partner": [16, 13], "angle_between_their_shortest_lattice_vectors_deg": 13.9, "wire_strain_percent": 0, "partner_principal_strains_percent": [1.5, 1.5], "wire_thickness_A": 12.8, "partner_thickness_A": 10.0, "wire_atoms_in_a_full_layer": 16, "wire_atoms_added_at_the_interface": 0, "wires_outer_layers": [{"atoms": 16, "spacing_from_the_partners_first_layer_A": 1.81}], "pairs_across_the_interface": {"Rh-N": {"shortest_A": 1.97, "within_2.56_A": {"pairs_per_nm2": 19.0, "mean_A": 2.11}}, "Rh-Ta": {"shortest_A": 2.96, "within_3.74_A": {"pairs_per_nm2": 33.0, "mean_A": 3.38}}}, "work_of_separation_J_m2": 2.57, "work_of_parting_one_layer_within_the_wire_J_m2": 4.37, "found_by": "learned potentials' searches over translations and the number of the wire's atoms, with the lowest forms relaxed in r²SCAN. The orientation and termination were chosen, and the interface was kept sharp."}, "in_the_perfect_crystal": [{"form": "in place of Rh", "r²SCAN": {"site_without_the_guest": {"neighbours": "12 Rh at a mean 2.69 Å", "Voronoi_volume_A3": 13.7}, "guest_off_that_site_A": 0.56, "guest_to_neighbours_A": {"Rh": [2.29, 2.31, 2.31, 2.75, 2.75, 2.76, 2.76, 2.77, 2.77]}, "guest_Voronoi_volume_A3": 13.7, "largest_move_of_the_host_A": 0.06, "guest_Bader_charge_e": -0.68}}, {"form": "interstitial", "r²SCAN": {"nearest_site_of_the_clean_cell_A": 1.64, "guest_to_neighbours_A": {"Rh": [1.99, 1.99, 1.99, 1.99]}, "guest_Voronoi_volume_A3": 11.0, "largest_move_of_the_host_A": 0.34, "guest_Bader_charge_e": -0.65, "above_the_lowest_eV": 1.42}}], "at_the_interface": [{"form": "in place of Rh, 1.2 Å from the plane", "such_places_per_nm2": 3.0, "r²SCAN": {"site_without_the_guest": {"neighbours": "1 N at a mean 2.15 Å and 9 Rh at a mean 2.67 Å", "Voronoi_volume_A3": 13.0}, "guest_off_that_site_A": 0.6, "guest_to_neighbours_A": {"Rh": [2.25, 2.26, 2.51, 2.62, 2.69, 2.74, 2.77], "N": [2.63, 2.7, 2.98]}, "guest_Voronoi_volume_A3": 13.2, "largest_move_of_the_host_A": 0.24, "guest_Bader_charge_e": -0.68, "segregation_energy_eV": -1.8}}, {"form": "in place of Rh, 1.2 Å from the plane", "such_places_per_nm2": 3.0, "r²SCAN": {"site_without_the_guest": {"neighbours": "2 N at a mean 2.38 Å and 9 Rh at a mean 2.70 Å", "Voronoi_volume_A3": 13.0}, "guest_off_that_site_A": 0.66, "guest_to_neighbours_A": {"Rh": [2.15, 2.26, 2.6, 2.63], "N": [2.6, 2.76, 2.77]}, "guest_Voronoi_volume_A3": 13.1, "largest_move_of_the_host_A": 0.2, "guest_Bader_charge_e": -0.68, "segregation_energy_eV": -1.56}}, {"form": "in place of Rh, 1.0 Å from the plane", "such_places_per_nm2": 3.0, "r²SCAN": {"site_without_the_guest": {"neighbours": "2 N at a mean 2.23 Å, 9 Rh at a mean 2.71 Å and 2 Ta at a mean 3.34 Å", "Voronoi_volume_A3": 12.9}, "guest_off_that_site_A": 0.65, "guest_to_neighbours_A": {"Rh": [2.18, 2.28, 2.5, 2.52, 2.55], "N": [2.5, 2.65, 2.73]}, "guest_Voronoi_volume_A3": 12.9, "largest_move_of_the_host_A": 0.12, "guest_Bader_charge_e": -0.68, "segregation_energy_eV": -1.43}}, {"form": "in place of Rh, 1.1 Å from the plane", "such_places_per_nm2": 3.0, "r²SCAN": {"site_without_the_guest": {"neighbours": "1 N at a mean 1.98 Å and 9 Rh at a mean 2.68 Å", "Voronoi_volume_A3": 12.9}, "guest_off_that_site_A": 0.83, "guest_to_neighbours_A": {"Rh": [2.1, 2.28, 2.35], "N": [2.56, 2.56, 3.02]}, "guest_Voronoi_volume_A3": 13.0, "largest_move_of_the_host_A": 0.52, "guest_Bader_charge_e": -0.67, "segregation_energy_eV": -1.15}}, {"form": "in place of Rh, 1.1 Å from the plane", "such_places_per_nm2": 3.0, "r²SCAN": {"site_without_the_guest": {"neighbours": "1 N at a mean 1.98 Å and 9 Rh at a mean 2.68 Å", "Voronoi_volume_A3": 12.9}, "guest_off_that_site_A": 0.88, "guest_to_neighbours_A": {"Rh": [2.16, 2.18, 2.27], "N": [2.56, 2.57, 2.87]}, "guest_Voronoi_volume_A3": 12.9, "largest_move_of_the_host_A": 0.62, "guest_Bader_charge_e": -0.67, "segregation_energy_eV": -0.99}}, {"form": "in place of Rh, 2.8 Å from the plane", "such_places_per_nm2": 3.0, "r²SCAN": {"site_without_the_guest": {"neighbours": "12 Rh at a mean 2.68 Å", "Voronoi_volume_A3": 13.6}, "guest_off_that_site_A": 0.74, "guest_to_neighbours_A": {"Rh": [2.13, 2.22, 2.22]}, "guest_Voronoi_volume_A3": 13.6, "largest_move_of_the_host_A": 0.15, "guest_Bader_charge_e": -0.68, "segregation_energy_eV": -0.46}}, {"form": "in place of Rh, 1.1 Å from the plane (the tightest site)", "such_places_per_nm2": 1.0, "r²SCAN": {"site_without_the_guest": {"neighbours": "1 N at a mean 1.97 Å and 9 Rh at a mean 2.67 Å", "Voronoi_volume_A3": 12.7}, "guest_off_that_site_A": 0.73, "guest_to_neighbours_A": {"Rh": [2.21, 2.22, 2.24, 2.7], "N": [2.32]}, "guest_Voronoi_volume_A3": 13.1, "largest_move_of_the_host_A": 0.15, "guest_Bader_charge_e": -0.66, "segregation_energy_eV": -0.36}}, {"form": "in place of Rh, 2.9 Å from the plane (the roomiest site)", "such_places_per_nm2": 3.0, "r²SCAN": {"site_without_the_guest": {"neighbours": "12 Rh at a mean 2.69 Å", "Voronoi_volume_A3": 13.8}, "guest_off_that_site_A": 0.73, "guest_to_neighbours_A": {"Rh": [2.13, 2.18, 2.27]}, "guest_Voronoi_volume_A3": 13.7, "largest_move_of_the_host_A": 0.18, "guest_Bader_charge_e": -0.68, "segregation_energy_eV": -0.29}}], "lowest_form": {"segregation_energy_eV": {"r²SCAN": -1.8, "PBEsol": -1.83, "RPBE": -1.8}, "agreement": "The methods agree on the sign. In r²SCAN, PBEsol and RPBE the interface binds the guest. They span 0.03 eV, or 2% of the largest."}, "cohesion": {"method": "The cell is parted between its two materials by 13 Å of vacuum, with a dipole correction, and relaxed. The change in the work of separation is the guest's energy on the faces less that in its lowest form at the interface (Rice and Wang's measure), so a positive one strengthens it and a negative one embrittles it. This is ideal brittle parting, with no plasticity, and it matters only as far as the guest gathers there. r²SCAN relaxed 5 forms on the faces, all but one from the potential. The two materials stay joined at the cell's second interface.", "lab_check": "This sort missed its lab check, of the sign of a guest's effect on adhesion. With the guest in the lowest form that counted on either face, r²SCAN (in some cases r²SCAN+rVV10) had the right sign in 12 of 13 cases where it lowers a measured adhesion, and in 6 of 11 where it raises one (3 of 11 before we found values on oxides' faces unsound, and stopped counting them). With the guest kept on the wire's face those were 9 of 13 and 9 of 11. Most of the measurements are loose, and a bare face can be far more reactive than a real one.", "doubts": ["Some of these results are doubtful; see the notes after them."], "with_the_guest_on_the_face_of_the_wire": {"form": "added, 1.6 Å beyond the outermost plane of the face of Rh", "r²SCAN": {"guest_to_neighbours_A": {"Rh": [2.22, 2.23, 2.23]}, "largest_move_of_the_host_A": 0.05, "guest_Bader_charge_e": -0.65, "change_in_work_function_eV": 0.18, "segregation_energy_eV": -3.73}, "change_in_work_of_separation_eV_per_guest": {"r²SCAN": -1.93, "PBEsol": -2.14, "RPBE": -1.81}, "at_this_coverage": {"r²SCAN": {"J_m2": -0.31, "percent_of_the_clean_work": -12.0}}, "agreement": "The methods agree on the sign. In r²SCAN, PBEsol and RPBE it lowers the work of this parting, which isn't the easiest. They span 0.33 eV, or 15% of the largest."}, "with_the_guest_on_the_face_of_the_other_material": {"form": "added, on an atom of Ta that has come out through the N layer of the face of TaN", "r²SCAN": {"guest_to_neighbours_A": {"Ta": [1.86]}, "largest_move_of_the_host_A": 0.07, "guest_Bader_charge_e": -0.65, "change_in_work_function_eV": 1.35, "segregation_energy_eV": -6.63}, "change_in_work_of_separation_eV_per_guest": {"r²SCAN": -4.82, "PBEsol": -4.97, "RPBE": -4.82}, "at_this_coverage": {"r²SCAN": {"J_m2": -0.77, "percent_of_the_clean_work": -30.0}}, "agreement": "The methods agree on the sign. In r²SCAN, PBEsol and RPBE it lowers the work of separation of the interface. They span 0.15 eV, or 3% of the largest."}, "notes_on_the_results": {"doubts": ["Relaxed again without the guest, the host of the form on the TaN ends in another form, 0.66 eV below the clean parted cell in r²SCAN. The guest's energies there count from that host. If it takes that form only once the guest has gone, they're too high by as much.", "In r²SCAN, on the faces, the cell without the guest is magnetic, which may be an artefact.", "So its faces are metastable, and the value of a guest that disturbs them is unsure by up to about 0.6 eV."]}}, "structure": {"about": "The lowest form at the interface, relaxed in r²SCAN, in Å, from the guest outwards. The interface is normal to z.", "cell": [[10.749, 0.0, 0.0], [-5.375, 9.309, 0.0], [-5.375, 3.103, 22.718]], "atoms": "F 0.00 0.00 0.00; Rh 1.03 1.99 0.27; Rh 1.04 0.45 -1.96; Rh 2.47 -0.36 0.27; Rh -1.70 0.51 -1.93; N 0.86 1.27 2.13; Rh -0.38 -1.89 -1.88; N 0.05 -1.71 2.08; Rh -1.67 2.15 0.34; Rh 0.83 -2.61 0.40; N -2.11 0.48 2.04; Rh -2.97 -0.13 0.27; Rh -1.80 -2.57 0.29; Rh -0.33 2.80 -1.90; Ta 1.20 -0.46 3.25; Rh 2.32 -1.89 -1.87; N 2.86 -0.88 2.13; Ta -0.85 1.68 3.24; Ta -1.65 -1.18 3.21; Rh -3.06 -1.81 -1.88; N -1.25 3.34 2.03; Rh 2.34 2.80 -1.93; Rh 3.70 0.47 -1.93; Rh 3.69 2.03 0.22; N -2.90 -2.42 2.05; Rh -0.36 1.24 -4.10; Rh 0.99 -1.10 -4.10; Rh -0.35 4.36 0.31; Rh -3.02 2.84 -1.90; Rh -1.69 -1.09 -4.09; Ta 2.04 2.42 3.29; Rh 3.72 -2.64 0.32; Rh 0.97 -4.18 -1.88; Ta 0.43 -3.32 3.28; N 3.71 1.95 2.19; N 2.07 -3.81 2.07; Rh -4.37 0.51 -1.92; Rh 2.26 4.29 0.27; Rh 2.32 1.23 -4.09; Rh -4.38 2.13 0.24; Rh -1.74 -4.17 -1.90; N 1.70 4.09 2.15; N 0.80 1.23 4.76; N -0.01 -1.64 4.75; Ta -3.72 0.94 3.27; Rh 5.09 -0.22 0.27; N -2.08 0.50 4.74; Rh -3.03 1.23 -4.10; Ta 4.11 0.25 3.29; Ta 3.30 -2.60 3.26; Rh -0.35 -3.42 -4.09; N -4.18 2.60 2.15; Rh -3.10 4.45 0.34; N -5.02 -0.22 2.15; Rh 0.99 3.57 -4.09; Rh 3.67 -1.10 -4.09; Ta -0.01 4.57 3.25; N 2.88 -0.93 4.76; Rh 5.02 -1.84 -1.88; Rh -1.69 3.57 -4.08; Ta -2.47 -4.02 3.29; Ta -2.89 3.83 3.25; Rh 2.34 -3.42 -4.07; Rh 3.67 -4.18 -1.90; Ta -4.55 -1.90 3.27; N -1.26 3.37 4.74; N -2.90 -2.36 4.75; N 4.97 -3.07 2.02; Ta 1.22 -0.44 6.16; Rh -0.34 -0.33 -6.28; N 2.07 -3.79 4.75; Ta -0.85 1.71 6.16; Ta -1.67 -1.16 6.16; N 1.63 4.10 4.77; Rh 3.68 3.57 -4.11; Rh 5.02 1.23 -4.12; Rh -5.73 2.82 -1.94; Rh 1.01 2.00 -6.30; Rh 2.35 -0.33 -6.30; Rh -1.69 2.00 -6.29; N -4.13 2.65 4.77; Rh 6.36 -2.54 0.38; N -4.97 -0.23 4.77; Rh 1.01 -2.66 -6.29; Ta 2.05 2.43 6.17; Rh -4.37 3.56 -4.10; Rh -3.04 -0.33 -6.28; Ta 0.41 -3.30 6.17; Rh -1.69 -2.66 -6.28; Ta -3.73 0.98 6.16; Rh -5.82 4.38 0.25; Rh 5.02 -3.42 -4.07; Ta -5.78 3.11 3.30; Ta 4.12 0.27 6.17; Ta 3.30 -2.59 6.17; N 4.95 -3.08 4.74; Rh 3.69 2.00 -6.30; Rh 6.36 -1.10 -4.09; Ta -0.02 4.57 6.16; N 0.79 1.25 7.56; N -0.02 -1.62 7.58; Rh 3.69 -2.66 -6.29; Rh 6.35 -4.16 -1.89; Ta -2.90 3.85 6.17; N -2.09 0.51 7.58; Ta -4.56 -1.88 6.16; Rh -4.38 2.00 -6.29; Rh -0.35 -4.98 -6.28; Rh 5.03 -0.33 -6.29; N -6.18 4.75 2.17; N 2.87 -0.92 7.56; Rh 2.35 -4.98 -6.30; N -1.26 3.39 7.59; N -2.90 -2.34 7.58; Rh 0.99 0.46 -8.47; Rh -1.70 0.43 -8.46; Rh -0.33 -1.88 -8.46; N -7.04 1.94 4.78; N 1.63 4.11 7.57; Rh -0.36 2.77 -8.49; Rh 2.35 -1.87 -8.48; N -4.14 2.66 7.57; Ta -5.79 3.14 6.17; N -4.98 -0.22 7.56; Ta 1.20 -0.41 9.05; N -6.20 4.81 4.78; Rh 2.35 2.78 -8.50; Ta -0.86 1.73 9.06; Rh 3.68 0.42 -8.50; Ta -1.67 -1.14 9.09; Rh 6.37 -2.66 -6.28; Rh 7.71 -3.41 -4.09; Rh -3.05 2.75 -8.48; Rh 5.03 -4.99 -6.30; Rh 1.03 -4.21 -8.49; N 4.95 -3.07 7.59; Ta 2.04 2.46 9.05; Ta 0.40 -3.28 9.06; Ta -3.74 0.98 9.05; N -3.31 5.54 7.59; Ta 3.28 -2.58 9.08; Rh 5.04 -1.92 -8.49; Rh 3.70 -4.22 -8.47; Ta -0.02 4.60 9.08; Rh 5.06 2.76 -8.51; Ta -2.90 3.87 9.08; N 0.82 1.30 10.18; Ta -4.56 -1.87 9.06; N 0.02 -1.59 10.28; N -2.13 0.55 10.28; N -7.04 1.95 7.55; Rh 6.36 0.41 -8.47; N 2.84 -0.86 10.19; Rh -0.43 1.23 -10.65; Rh 1.02 -1.04 -10.65; Rh -1.67 -1.14 -10.60; N -1.25 3.37 10.29; N -6.20 4.82 7.56; N -2.90 -2.38 10.28; Rh 2.33 1.25 -10.70; Rh 7.71 -4.99 -6.30; Rh -3.11 1.14 -10.65; Rh -0.24 -3.41 -10.65; Ta -5.79 3.15 9.05; Ta -6.65 0.28 9.05; Ta -7.86 5.29 6.17; N -4.17 2.63 10.19; N -5.03 -0.20 10.18; Rh 2.42 -3.36 -10.65; Rh 6.40 -4.24 -8.48; Rh 3.74 -1.14 -10.77; Rh 7.74 -1.91 -8.46; N 4.96 -3.03 10.29; Rh 5.00 1.13 -10.70; N -3.35 5.55 10.29; Rh 1.00 -5.77 -10.77; Rh 5.11 -3.58 -10.65; Rh 6.40 -1.25 -10.65; N -7.05 1.96 10.15; Rh 3.58 -5.79 -10.65; N -6.18 4.79 10.18; Ta -7.85 5.32 9.05; Rh 9.11 -4.22 -8.47; Rh 7.82 -3.52 -10.65; Rh 6.38 -5.83 -10.77; N -9.06 4.12 10.19; Rh 9.15 -5.80 -10.70"}, "run_times": ["relaxations with the learned potential PET-MAD, which propose the guest's sites, 4 runs (108 to 187 atoms): 100 to 540 s each on 16 vCPUs (AMD EPYC, Intel Xeon).", "r²SCAN relaxation, 3 runs (108 to 109 atoms): 225 to 236 s each on 8 vCPUs (AMD EPYC, Intel Xeon).", "r²SCAN single point, with a search for lower electronic states, in the DFT code, 14 runs (108 to 188 atoms): 41 to 509 s each on one H100.", "r²SCAN single point, with a search for lower electronic states, in the DFT code (108 atoms): 43 s on one H200.", "PBEsol stresses of the perfect crystal, for its lattice, in the DFT code (1 atoms): 6 s on 16 vCPUs (AMD EPYC).", "PBEsol single point, with a search for lower electronic states, in the DFT code, 2 runs (108 atoms): 21 to 34 s each on one H200.", "RPBE stresses of the perfect crystal, for its lattice, in the DFT code (1 atoms): 5 s on 16 vCPUs (AMD EPYC).", "RPBE single point, with a search for lower electronic states, in the DFT code, 9 runs (108 to 188 atoms): 32 to 98 s each on one H100.", "RPBE single point, with a search for lower electronic states, in the DFT code (108 atoms): 23 s on one H200.", "r²SCAN relaxation, 13 runs (187 to 188 atoms): 439 to 3,436 s each on 16 vCPUs (AMD EPYC, Intel Xeon).", "r²SCAN single point, with a search for lower electronic states, in the DFT code, in which at least one calculation stopped for want of memory: 111 s on 16 vCPUs (AMD EPYC).", "r²SCAN single point, with a search for lower electronic states, in the DFT code (187 atoms): 2,298 s on 32 vCPUs (AMD EPYC).", "r²SCAN relaxation, 10 runs (187 to 188 atoms): 22 to 47 s each on one H100.", "r²SCAN single point, with a search for lower electronic states, in the DFT code, 2 runs (187 atoms): 2,539 to 2,706 s each on 16 vCPUs (AMD EPYC).", "PBEsol single point, with a search for lower electronic states, in the DFT code, 8 runs (187 to 188 atoms): 45 to 84 s each on one H100."]}